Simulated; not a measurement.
{"formula": "Rb2PaWO6", "space_group": "Fm-3m", "property": "electric field gradients and quadrupole couplings", "method": {"name": "r²SCAN", "program": "dft", "known_error": "In our tests on 74 crystals, none a known magnet or with a U, 83 quadrupole couplings lay typically 10% from the measured ones, but small ones can be far off, and in four salts with nearly degenerate d orbitals Fe's Mössbauer splittings were mostly 1.6 to 3 times too large."}, "notes": ["The gradients are for atoms at rest. Vzz is the tensor's principal value of largest size. A coupling is the size of eQVzz/h, for the isotope's tabulated quadrupole moment Q (Stone, IAEA, INDC(NDS)-0833, 2021).", "Spin–orbit coupling is left out, which can move the gradients at and beside Pa and W. In our tests it moved some heavy elements' by next to nothing, and Bi's in Bi₂Se₃ by over half.", "The gradients are those of the magnetic state, whose order, uneven filling of the orbitals or slight distortion can give a site a gradient or an asymmetry that the structure's symmetry forbids. Where it makes a site's atoms differ, the largest is given. An NQR line leaves out the hyperfine field of that order, which would split it.", "The remaining notes are on the crystal's structure and ground state.", "Few compounds of Pa have been made, so a missing competing phase is likelier than usual.", "Without a U, r²SCAN can turn an insulating oxide or halide with moments into a metal.", "The magnetic orders were compared without spin–orbit coupling, which is strong on W, and can change which is lowest.", "r²SCAN can give a metal moments that are too large, or that the real one lacks, and can choose the wrong order."], "caution": "The crystal's structure or ground state is in some doubt; see the notes after the results.", "values": {"sites": {"Rb": {"Vzz_1e21_V_per_m2": 0.0}, "Pa": {"Vzz_1e21_V_per_m2": 0.0}, "W": {"Vzz_1e21_V_per_m2": 0.0}, "O": {"Vzz_1e21_V_per_m2": 2.22, "asymmetry": 0.0, "Vzz_axis": "along ⟨100⟩ (towards a neighbouring W)", "isotope": "17O", "quadrupole_coupling_size_MHz": 1.37, "highest_NQR_line_MHz": 0.412}}}, "structure": {"cell": {"a": 8.367}, "sites": [["Rb", "8c", 0.25, 0.25, 0.25], ["Pa", "4a", 0, 0, 0], ["W", "4b", 0.5, 0.5, 0.5], ["O", "24e", 0.2643, 0, 0]], "relaxed_in": "r²SCAN", "starting_structure": "a calculated one from the Alexandria database"}, "ground_state": {"method": "r²SCAN", "program": "dft", "energy_above_hull_meV_per_atom": 88, "magnetic_order": "ferromagnetic"}, "notes_on_the_results": {"notes": ["Among the atoms of O, Vzz lies along 3 different directions.", "By Löwdin's projections, O's p orbital along the axis of Vzz holds 1.58 electrons, and the two across it 1.68 each on average. These counts move charge from anions to cations, so they compare only between sites with like neighbours, and to about 0.03 electron. In our tests an imbalance of under 0.2 electron followed the gradient poorly.", "The remaining notes are on the crystal's structure and ground state.", "The crystal's relaxation began in space group I4/mmm with 10 atoms in the primitive cell, and ended within 0.03 Å of the higher symmetry of space group Fm-3m.", "The W ions lie on a symmetry axis and, by a rough count from the net moment, may have their d level partly filled. Uniform strains that split it led to no clearly lower state, but no run started from a Jahn–Teller distortion that alternates from ion to ion. So r²SCAN could have missed a gap that needs such a distortion, or an order of the orbitals or charges."]}, "run_times": {"this_property": ["r²SCAN single point with electric field gradients, 2 runs (10 atoms, spin-polarised): 20 s (14×14×14 k-mesh) and 21 s (11×11×11 k-mesh) on 16 vCPUs (Intel Xeon).", "r²SCAN single point (10 atoms, 864 k-points, spin-polarised): 44 s on 4 vCPUs (Intel Xeon).", "Together these used 14 vCPU-minutes."]}}